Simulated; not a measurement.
{"formula": "CsAg3Se2", "space_group": "C2/m", "property": "spin–orbit splittings at the band edges", "method": {"name": "r²SCAN with spin–orbit coupling", "program": "dft", "known_error": "In our tests on 11 semiconductors with no atom heavier than tellurium, r²SCAN's split-off energies were typically 5% under the measured ones (in Carrier and Wei, arXiv:cond-mat/0403409), while its gaps are usually too narrow, and its spin splittings have had only one test against measurement (Sakano et al., arXiv:1205.3005)."}, "notes": ["The bands, and so the gap, were made self-consistent with spin–orbit coupling, with no atom moved.", "The crystal has an inversion, which with time reversal keeps every level twofold, so no band's spins are split.", "The remaining notes are on the crystal's structure and ground state.", "r²SCAN+rVV10 puts Cu's and Ag's filled d levels too high, so such a compound's gap is typically 0.6 to 1.1 eV too narrow, and can close."], "structure": {"cell": {"a": 16.583, "b": 4.377, "c": 9.137, "beta": 112.23}, "sites": [["Cs", "4i", 0.138, 0, 0.0459], ["Ag", "4i", 0.0573, 0, 0.4051], ["Ag", "4i", 0.3112, 0, 0.5573], ["Ag", "4i", 0.4128, 0, 0.3638], ["Se", "4i", 0.1948, 0, 0.6879], ["Se", "4i", 0.4767, 0, 0.776]], "relaxed_in": "r²SCAN+rVV10", "starting_structure": "a measured one from the Crystallography Open Database"}, "values": {"r²SCAN_gap_without_the_coupling_eV": 0.52, "r²SCAN_gap_with_the_coupling_eV": 0.5, "valence_top_at": "Γ", "conduction_bottom_at": "Γ", "valence_spin_splitting_meV": 0, "valence_spin_splitting_coefficient_α_eV_Å": 0, "conduction_spin_splitting_meV": 0, "conduction_spin_splitting_coefficient_α_eV_Å": 0}, "ground_state": {"method": "r²SCAN+rVV10", "program": "dft", "energy_above_hull_meV_per_atom": 0, "magnetic_order": "none"}, "notes_on_the_results": {"notes": ["Without the coupling, neither edge is a threefold level that lies clear of the other bands, so no split-off energy is given."]}, "run_times": {"this_property": ["r²SCAN single point, 2 runs (12 atoms): 7 s (36 k-points) and 70 s (144 k-points) on 4 vCPUs.", "r²SCAN single point with band energies, 3 runs (12 atoms, 80 k-points): from 18 s (bands at 11 k-points) to 32 s (bands at 142 k-points) on 4 vCPUs (Intel Xeon 6975P-C), summing to 76 s.", "r²SCAN+SOC single point with band energies (12 atoms, 60 k-points, with a search for the band edges over many further k-points): 25 s on 16 vCPUs (AMD EPYC).", "Together these used 17 vCPU-minutes."]}}